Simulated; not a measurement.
{"formula": "Ba2ScO3F", "space_group": "I4mm", "property": "point defect", "of": {"defect": "Zr on Sc's site"}, "method": {"name": "r²SCAN supercell at one k-point, searched from several starting structures in PBEsol, corrected for its size, and set against HSE06's band edges", "program": "VASP 6.6.1, with our DFT code for the band edges and the permittivity, and pydefect 0.10.1 for the correction"}, "notes": ["Charges from +1 to −1 were calculated, in a supercell of 63 atoms whose images lie 11.1 Å apart. There, at one mean-value k-point, away from Γ, VASP relaxed ten defect structures with PBEsol, and then, with r²SCAN, the best at each charge that the defect held. A relaxation stops, often at its first step in the second functional, once it is predicted to gain under 4 meV more in the first or 8 meV in the second, and that gain is counted. One that runs out of steps may have up to 50 meV left. The size correction (after Kumagai and Oba) uses a static permittivity of 12 to 21 by axis.", "The remaining notes are on the crystal's structure and ground state.", "The gap in r²SCAN is typically 20 to 30% too narrow, by our tests."], "caution": "Some of these results are doubtful; see the notes after them.", "structure": {"cell": {"a": 4.148, "c": 13.523}, "sites": [["Ba", "2a", 0, 0, 0], ["Ba", "2a", 0, 0, 0.275], ["Sc", "2a", 0, 0, 0.6258], ["O", "2a", 0, 0, 0.4764], ["O", "4b", 0, 0.5, 0.1447], ["F", "2a", 0, 0, 0.8036]], "relaxed_in": "r²SCAN", "starting_structure": "a calculated one from the Materials Project"}, "values": {"host_band_gap_eV": 5.04, "stable_charges": [1, 0], "further_charges_may_be_stable": true, "transition_levels": [{"charges": "+1/0", "above_valence_band_eV": null, "below_conduction_band_eV": null}], "formation_energy_with_fermi_level_at_valence_band_top_eV": {"+1": -3.62, "0": null}, "formation_energy_with_fermi_level_in_mid_gap_eV": -1.1, "growth_for_these_energies": {"favours_the_defect": "most", "chemical_potentials_from_elements_at_0_K_eV": {"Zr": -0.8, "Sc": -1.36}, "in_equilibrium_with": ["elemental Ba", "solid BaF₂ from the Materials Project", "solid BaZrO₃ from the Materials Project"]}}, "ground_state": {"method": "r²SCAN", "program": "our DFT code", "energy_above_hull_meV_per_atom": 0, "magnetic_order": "none"}, "notes_on_the_results": {"notes": ["Aligned by the mean electrostatic potential, HSE06's valence-band top lies 0.72 eV below r²SCAN's, and its conduction-band bottom 0.35 eV above r²SCAN's, whose gap is 3.97 eV with the supercell's settings. Unless it is said below, a deep level stays put while those edges move, so its depth changes by that edge's shift.", "The level (+1/0) isn't settled: at a charge of 0, the search for a trapped electron found only one that has at most a quarter of its orbital on any one atom, and whose depth this method can't give. It isn't known whether the defect can turn negative.", "At a charge of +1, it has 5 O at 2.00 to 2.08 Å and 1 F at 2.38 Å, where Sc had 5 O at 2.02 to 2.09 Å and 1 F at 2.40 Å.", "Where Zr has a partly filled d or f shell, its levels are less sure, since r²SCAN misplaces such a shell. At a charge of −1 the extra electrons spread widely from each of the search's usual starting structures that settled in PBEsol, whose conduction band lies too low. So four distorted starting structures were relaxed again at a k-point where that band lies 0.06 eV higher. None gave a settled structure with those electrons localised in the gap. A DX centre isn't ruled out.", "These further numbers aren't settled. At a charge of 0 the search for a trapped electron found one that is bound by 0.24 eV, but only 20% of it lies on its leading atom. The distortion that traps the electron costs 0.91 eV, so that its light would peak at 3.89 eV.", "These numbers aren't settled, and are only for information. With the Fermi level at the valence-band top, the formation energy came out at 1.40 eV or less at a charge of 0. A bound isn't a run's energy, but that of the next charge with a weakly bound carrier added.", "F₂ and O₂ are taken as no richer than at 1000 K and 1 bar, and all else is at 0 K. With the Fermi level less than 3.62 eV above the valence-band top its energy is below zero, so it would form until it had pushed the Fermi level back.", "Only the nearest neighbours are listed, so longer bonds may be left out. HSE06 often makes so wide a gap too narrow, by a few tenths of an eV or, in the widest, by over 2 eV, so levels may lie further from one edge or both than is given, and one just inside the true gap may be missed. The edges' error also passes into the formation energies of charged states, and of those with a shallow or localised carrier.", "Another form of this crystal is 4 meV per atom lower, so this one may be unstable to a distortion that this supercell can't hold."], "on_the_method": {"known_error": "Twenty donors' levels were 0.15 eV from measured ones on average, but the seven deeper than 0.1 eV were 0.4 off and the worst 1.4; formation energies were 0.5 eV off for Schottky and Frenkel pairs, nearly all in halides, and a like calculation of neutral oxygen vacancies was 0.8 eV off."}}, "run_times": {"this_property": ["Our DFT code, r²SCAN single point (7 atoms, 72 k-points): 5 s on 4 vCPUs (Intel Xeon).", "Our DFT code, HSE06 single point with band energies (7 atoms, 75 k-points, bands at 2 k-points): 17 s on 16 vCPUs (Intel Xeon).", "Our DFT code, r²SCAN single point with band energies (7 atoms, 147 k-points, bands at 4 k-points): 5 s on 4 vCPUs (Intel Xeon).", "Our DFT code, r²SCAN DFPT Γ-point phonons, permittivity and Born charges with their ground state (7 atoms, 72 k-points, further k-points of its own for the field's response): 31 s on 4 vCPUs (AMD EPYC).", "pydefect, finite-size charge corrections, 17 runs: 2 to 4 s each on 4 vCPUs (AMD EPYC), summing to 47 s.", "Its runs, timed or not, include those on the perfect crystal, and any on an element, but not those behind its hull of competing phases."]}}